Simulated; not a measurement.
{"material": "A free film of wurtzite (P6₃mc) AlN with (10-10) faces, 6 layers of cations thick, with its lattice free, bare", "series": ["A free film of wurtzite (P6₃mc) AlN with (10-10) faces, 6 layers of cations thick, bare. What changes is the strain.", "A free film of a compound in the phase wurtzite (P6₃mc) with (10-10) faces, 6 layers of cations thick, with its lattice free, bare. What changes is the compound."], "method": "Plane-wave PAW DFT in VASP 6.6.1, with static nuclei and a 600 eV cutoff, on a neutral periodic film of Al12N12 with 14 Å of vacuum and a dipole correction. It was cut from the crystal's r²SCAN+rVV10 structure (indexed on a cell of 3.102, 3.102 and 4.970 Å at 90.0°, 90.0° and 120.0°), with a face of 3.102 × 4.970 Å at 90.0°. Energies are on a 4×2 k-mesh that is shifted off Γ. Levels are on a 4×4 one with Γ, which can miss a band's edge, and so are HSE06's energies, as differences from r²SCAN+rVV10's. One-shot HSE06 is HSE06's energy and levels on r²SCAN+rVV10's orbitals, without self-consistency. There is no vibrational energy, substrate or electrode. It began as the film that was found at that lattice with the help of the learned potential PET-MAD, whose search is in its own record, and r²SCAN+rVV10 then relaxed its atoms and its face's cell, with steps from PET-MAD. Areas are those before that, and its bonds are compared with the crystal's with that strain undone. Every atom was free, with no symmetry. The other functionals' values are single points on that structure and on its crystal's. By our own marks, a film keeps its phase if at most a twentieth of its middle layers' bonds break, as few are new, and as vectors they lie within 0.28 Å of the crystal's on average. A bond that moves by over 1.2 Å counts as broken.", "known_errors": ["r²SCAN+rVV10's bare surface energies, as means over Wulff shapes, against 17 measured on oxides, nearly all by calorimetry on powders: 28% off on average (our mark is 25%), and 7 are too large in size; the changes between them are 79% off (mark 50%), and 37 of 49 go the right way. This missed our marks. The measurements disagree too: monoclinic ZrO2 has 3.45 J/m² by its heat of solution (Radha et al., 2009), and 1.93 by that of adsorbing water (Drazin and Castro, 2015).", "r²SCAN+rVV10's shifts of the outer atoms, against 18 from diffraction on TiO2, Al2O3, MgO and ZnO: 64% off on average (our mark is 40%), and 12 are too large in size; 16 of 18 have the right sign. This missed our marks.", "The crystals' ionisation energies in HSE06, one-shot or self-consistent, against 9 from photoemission on oxides and GaN: 7% off on average (our mark is 10%), and 3 are too large in size; the changes between them are 71% off (mark 50%), and 24 of 27 go the right way. This missed our marks.", "A search with twice the effort, from another seed, found a lower form, by over 0.02 J/m², in 0 of 40 bare films that keep their phase. The largest gain was 0.00 J/m², or 0% of their mean surface energy.", "The records give the forms so found, but a film with no such start may have missed as much.", "In PBEsol, Quantum ESPRESSO's energies for each area differ from VASP's by 1.1% on average, in 82 of our bare films.", "On average over the 39 of our bare AlN films that had both, one-shot HSE06 differs from self-consistent HSE06 by 0.2% in the energy for each area, +0.12 eV (+1.9%) in the ionisation energy and +0.01 eV (+0.3%) in the gap."], "thickness_at_the_crystal's_density_nm": 1.61, "r²SCAN+rVV10_phase": "Of the 24 bonds that its middle has as cut, it has broken 0, and it has made 0 new. As vectors they lie 0.02 Å from the crystal's. The coordination there is 4.0. So it keeps its phase.", "energies": {"about": "The film's energy over that of its crystal, for the area of its two faces, so it's their mean.", "surface_energy_J_per_m2": {"r²SCAN+rVV10": 2.63, "r²SCAN": 2.431, "PBEsol": 2.327, "LDA": 2.459, "one-shot HSE06": 2.349, "HSE06": 2.343, "spread_as_percent_of_the_main_value": 12}, "the_compound's_usual_phase": "wurtzite (P6₃mc)", "the_film's_energy_over_that_phase's_crystal_meV_per_cation": {"r²SCAN+rVV10": 421.7, "r²SCAN": 389.7, "PBEsol": 373.2, "LDA": 394.3, "one-shot HSE06": 376.6, "HSE06": 375.7}}, "r²SCAN+rVV10_stress": {"principal_strains_percent": [0.89, 0.19], "energy_gained_by_freeing_the_lattice_meV_per_cation": 2.2}, "r²SCAN+rVV10_polarisation": {"cations'_mean_shift_against_the_anions_along_x_y_and_the_normal_A": {"in_the_crystal": [0.0, 0.588, 0.0], "in_the_film's_middle": [0.0, 0.589, 0.0]}, "about_that_shift": "The film's is the crystal's, plus the mean change in each middle cation's offset from the centre of the 5 anions that are its nearest in the unstrained crystal.", "that_shift_in_the_middle_along_the_crystal's_as_percent_of_it": 100}, "levels_eV": {"the_top's_vacuum_over_the_bottom's": {"r²SCAN+rVV10": 0.0, "r²SCAN": 0.0, "PBEsol": 0.0, "LDA": 0.0, "HSE06": 0.0}, "about_the_edges": "Against the vacuum beside each face. The film's own edges are its last filled and first empty levels, wherever in the film they lie. The crystal's edges are those of the bulk, placed by the mean potential at the middle layers' cations, so they leave out surface states and confinement.", "the_film's_own_edges": {"r²SCAN+rVV10": {"top": {"ionisation_energy": 5.82, "electron_affinity": 2.62}, "bottom": {"ionisation_energy": 5.82, "electron_affinity": 2.62}, "gap": 3.2}, "one-shot HSE06": {"top": {"ionisation_energy": 6.42, "electron_affinity": 2.46}, "bottom": {"ionisation_energy": 6.42, "electron_affinity": 2.46}, "gap": 3.95}, "HSE06": {"top": {"ionisation_energy": 6.29, "electron_affinity": 2.34}, "bottom": {"ionisation_energy": 6.29, "electron_affinity": 2.34}, "gap": 3.95}}, "the_crystal's_edges": {"r²SCAN+rVV10": {"top": {"ionisation_energy": 6.27, "electron_affinity": 1.36}, "bottom": {"ionisation_energy": 6.27, "electron_affinity": 1.36}, "gap": 4.92}, "one-shot HSE06": {"top": {"ionisation_energy": 6.84, "electron_affinity": 1.24}, "bottom": {"ionisation_energy": 6.84, "electron_affinity": 1.24}, "gap": 5.6}, "HSE06": {"top": {"ionisation_energy": 6.7, "electron_affinity": 1.06}, "bottom": {"ionisation_energy": 6.7, "electron_affinity": 1.06}, "gap": 5.64}}}, "r²SCAN+rVV10_structure": {"about": "Coordinations are Hoppe's effective ones, with their weighted bond lengths. An anion's charge is Bader's, with its hydrogens'. A face's anions are those down to 1.2 Å under its outer layer of cations.", "space_group_within_0.05_A": "Pmc2_1", "its_cut_leaves_two_like_faces": true, "the_crystal": {"coordination": 4.0, "bond_A": 1.888, "bader_charge_e": 2.42, "anions": ["2 N on 4 cations at 1.89 Å, -2.42 e"]}, "layers_of_cations_from_the_top": {"coordination": [3.4, 4.0, 4.0, 4.0, 4.0, 3.4], "bond_A": [1.845, 1.893, 1.892, 1.892, 1.893, 1.844], "bader_charge_e": [2.38, 2.41, 2.42, 2.42, 2.41, 2.38]}, "spacings_between_them_A": [2.602, 2.665, 2.673, 2.665, 2.602], "their_changes_from_the_crystal's_percent": [-3.1, -0.8, -0.5, -0.8, -3.1], "each_face's_anions_and_any_foreign_ones_inside": {"top": ["1 N on 3 cations at 1.81 Å, -2.33 e", "1 N on 4 cations at 1.88 Å, -2.43 e"], "bottom": ["1 N on 3 cations at 1.81 Å, -2.33 e", "1 N on 4 cations at 1.88 Å, -2.43 e"]}, "cell_A": [[3.129, 0.0, 0.0], [0.0, 4.979, 0.0], [0.0, 0.0, 28.2]], "fractional_positions": {"N": "0.9980 0.8750 0.7509; 0.4980 0.3743 0.7219; 0.4980 0.8804 0.6578; 0.9980 0.3797 0.6267; 0.9980 0.8806 0.5630; 0.4980 0.3805 0.5319; 0.4980 0.8805 0.4681; 0.9980 0.3806 0.4370; 0.9980 0.8796 0.3733; 0.4980 0.3804 0.3422; 0.4980 0.8743 0.2781; 0.9979 0.3750 0.2491", "Al": "0.9980 0.5229 0.7440; 0.4980 0.9922 0.7243; 0.4980 0.5011 0.6567; 0.9980 0.9965 0.6271; 0.9980 0.4993 0.5629; 0.4980 0.9986 0.5318; 0.4980 0.4986 0.4682; 0.9980 0.9993 0.4371; 0.9980 0.4965 0.3729; 0.4980 0.0010 0.3433; 0.4980 0.4922 0.2757; 0.9980 0.0229 0.2560"}}, "run_times": ["a crystal's r²SCAN+rVV10 relaxation in VASP, with steps from PET-MAD (4 atoms): 162 s on 8 vCPUs (AMD EPYC).", "a search of the faces with the learned potential PET-MAD, 3 runs (24 atoms): 114 to 333 s each on 16 vCPUs (AMD EPYC, Intel Xeon).", "a film's r²SCAN+rVV10 relaxation in VASP, with steps from PET-MAD, 2 runs (24 atoms): 207 to 476 s each on 16 vCPUs (AMD EPYC).", "relaxations with the learned potential PET-MAD, 2 runs (24 atoms): 24 to 26 s each on 8 vCPUs (AMD EPYC).", "a film's single points in VASP, in r²SCAN+rVV10, r²SCAN, PBEsol and the LDA, with Bader's charges by critic2 (24 atoms): 272 s on 16 vCPUs (AMD EPYC).", "a film's one-shot HSE06 single point in VASP, after one in r²SCAN+rVV10 (24 atoms): 169 s on 16 vCPUs (AMD EPYC).", "a film's HSE06 single point in VASP, after one in r²SCAN+rVV10 (24 atoms): 680 s on 32 vCPUs (AMD EPYC).", "a crystal's single points in VASP, in r²SCAN+rVV10, r²SCAN, PBEsol and the LDA, with Bader's charges by critic2, 2 runs (4 atoms): 93 to 229 s each on 8 vCPUs (AMD EPYC).", "a crystal's one-shot HSE06 single point in VASP, after one in r²SCAN+rVV10, 2 runs (4 atoms): 56 to 73 s each on 8 vCPUs (AMD EPYC).", "a crystal's HSE06 single point in VASP, after one in r²SCAN+rVV10, 2 runs (4 atoms): 214 to 232 s each on 16 vCPUs (AMD EPYC)."]}